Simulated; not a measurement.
{"formula": "Sc3MgO", "space_group": "Cm", "property": "electric field gradients and quadrupole couplings", "method": {"name": "r²SCAN", "program": "dft", "known_error": "In our tests on 74 crystals, none a known magnet or with a U, 83 quadrupole couplings lay typically 10% from the measured ones, but small ones can be far off, and in four salts with nearly degenerate d orbitals Fe's Mössbauer splittings were mostly 1.6 to 3 times too large."}, "notes": ["The gradients are for atoms at rest. Vzz is the tensor's principal value of largest size. A coupling is the size of eQVzz/h, for the isotope's tabulated quadrupole moment Q (Stone, IAEA, INDC(NDS)-0833, 2021). A site's number counts its element's sites in the structure's order.", "The gradients are those of the magnetic state, whose order, uneven filling of the orbitals or slight distortion can give a site a gradient or an asymmetry that the structure's symmetry forbids. Where it makes a site's atoms differ, the largest is given. An NQR line leaves out the hyperfine field of that order, which would split it.", "The remaining notes are on the crystal's structure and ground state.", "r²SCAN can give a metal moments that are too large, or that the real one lacks, and can choose the wrong order."], "caution": "The crystal's structure or ground state is in some doubt; see the notes after the results.", "values": {"sites": {"Sc1": {"Vzz_1e21_V_per_m2": -8.49, "asymmetry": 0.07, "Vzz_axis": "towards a neighbouring O", "isotope": "45Sc", "quadrupole_coupling_size_MHz": 45.2, "highest_NQR_line_MHz": 9.68}, "Sc2": {"Vzz_1e21_V_per_m2": -4.36, "asymmetry": 0.15, "Vzz_axis": "along a (towards a neighbouring O)", "isotope": "45Sc", "quadrupole_coupling_size_MHz": 23.2, "highest_NQR_line_MHz": 4.96}, "Sc3": {"Vzz_1e21_V_per_m2": -4.0, "asymmetry": 0.61, "Vzz_axis": "towards a neighbouring O", "isotope": "45Sc", "quadrupole_coupling_size_MHz": 21.3, "highest_NQR_line_MHz": 4.38}, "Sc4": {"Vzz_1e21_V_per_m2": -2.78, "asymmetry": 0.19, "Vzz_axis": "towards a neighbouring O", "isotope": "45Sc", "quadrupole_coupling_size_MHz": 14.8, "highest_NQR_line_MHz": 3.15}, "Mg1": {"Vzz_1e21_V_per_m2": 0.9, "asymmetry": 0.72, "isotope": "25Mg", "quadrupole_coupling_size_MHz": 4.31, "highest_NQR_line_MHz": 1.19}, "Mg2": {"Vzz_1e21_V_per_m2": 2.12, "asymmetry": 0.18, "isotope": "25Mg", "quadrupole_coupling_size_MHz": 10.2, "highest_NQR_line_MHz": 3.04}, "O1": {"Vzz_1e21_V_per_m2": -1.1, "asymmetry": 0.12, "isotope": "17O", "quadrupole_coupling_size_MHz": 0.681, "highest_NQR_line_MHz": 0.204}, "O2": {"Vzz_1e21_V_per_m2": -1.36, "asymmetry": 0.74, "isotope": "17O", "quadrupole_coupling_size_MHz": 0.845, "highest_NQR_line_MHz": 0.233}}}, "structure": {"cell": {"a": 10.6, "b": 6.417, "c": 5.928, "beta": 91.14}, "sites": [["Sc", "2a", 0, 0, 0], ["Sc", "2a", 0.2566, 0, 0.6934], ["Sc", "4b", 0.0053, 0.2416, 0.4837], ["Sc", "4b", 0.2609, 0.2532, 0.1989], ["Mg", "2a", 0.5077, 0, 0.0049], ["Mg", "2a", 0.7412, 0, 0.6885], ["O", "2a", 0.0632, 0, 0.6829], ["O", "2a", 0.8934, 0, 0.2998]], "relaxed_in": "r²SCAN", "starting_structure": "a calculated one from the Alexandria database"}, "ground_state": {"method": "r²SCAN", "program": "dft", "energy_above_hull_meV_per_atom": 86, "magnetic_order": "ferromagnetic", "kind_of_order_is_decided_in_this_method": false}, "notes_on_the_results": {"notes": ["At Sc2, a coarser mesh of k-points changes the gradient by 8%.", "At Sc4, a coarser mesh of k-points changes the gradient by 23%.", "At Mg1, Mg2, O1 and O2, a coarser mesh of k-points may change the gradient by up to a quarter, or by 0.04 × 10²¹ V/m² where it is small.", "The remaining notes are on the crystal's structure and ground state.", "The crystal lies 86 meV per atom above another structure of this formula, one from OQMD in space group Pm-3m.", "The magnetic order is undecided, since no order with opposed spins was tried."]}, "run_times": {"this_property": ["r²SCAN single point with electric field gradients, 2 runs (10 atoms, spin-polarised): 4.4 min (2,048 k-points) and 9.8 min (960 k-points) on 16 vCPUs."]}}